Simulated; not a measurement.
{"material": "amorphous Lu₀.₇Ga₀.₃O₁.₀₉N₀.₂₇ on Si", "family": "amorphous insulators on silicon, germanium and other cubic channels", "design": {"channel": "Si", "host": "Lu", "guest": "Ga", "share": 0.3, "nitrogen": 0.2}, "what": "one cell of amorphous Lu₀.₇Ga₀.₃O₁.₀₉N₀.₂₇", "formula": "Ga14Lu33N13O51", "method": "Quenched from the melt with the learned potential PET-MAD, which also gave the vibrations, and relaxed with its cell in r²SCAN (our DFT code). The gap with vibrations is from one snapshot, so its difference from the gap at rest is noisy. A gap is at Γ. It passes over one filled level for every 20 anions, and up to as many empty ones that are spread over fewer than ten atoms. The optical permittivity is from r²SCAN in VASP.", "check_against_measurements": {"summary": "This method failed its check, against internal photoemission from one group on 12 channels and photoemission from seven groups on silicon. Between channels, a change in the insulator's conduction edge over the channel's valence edge was 0.68 eV off (root mean square), where 0.5 was allowed and predicting no change gives 0.70. A change of insulator was 0.69 eV off for electrons, against 0.64, and 0.87 for holes, against 0.92. Without silica, both were about twice as far off as predicting no change. Against internal photoemission, the conduction edges of insulators other than silica lay 0.5 eV too low on silicon, on average, and 0.5 eV too high on germanium. Barriers for holes were 0.7 eV too high on average, and Al₂O₃'s and HfO₂'s on silicon 0.9 to 2.3 eV too high. Nine of the alloy channels weren't compared, SiGe among them. The channel's gap, which the barrier for electrons subtracts, is unchecked, as are the density, the permittivity and the bonds.", "properties": {}}, "caveats": ["By our own rule, a cell is partly crystallised if its cations' strongest Bragg peak is over half a perfect crystal's. Glassy ones have 0.15 to 0.4 of it, and some lie between.", "The hybrid's gaps of these glasses can miss those of real films by about 2 eV either way. Silica's is 9.9 eV against a measured 8.9 (Afanas'ev and Stesmans, 2000)."], "quench_ps": 14.4, "partly_crystallised": false, "density_g_cm3": 8.467, "optical_permittivity_zz": 4.142, "gap_ev": {"r2scan": 2.552, "hse06": 3.423, "dielectric_dependent_pbe0": 4.077, "dielectric_dependent_pbe0_with_vibrations": 4.046}, "cations": {"Ga": {"anions_around": 4.071, "median_bond_angstrom": 1.907}, "Lu": {"anions_around": 6.091, "median_bond_angstrom": 2.249}}, "largest_force_left_ev_angstrom": 0.038, "structure_from_learned_potential": {"lattice_angstrom": [[11.479, 0.0, 0.0], [0.0, 11.479, 0.0], [0.0, 0.0, 11.479]], "sites_fractional": [["Lu", 0.3398, 0.6915, 0.8235], ["O", 0.2801, 0.693, 0.6384], ["O", 0.2111, 0.0768, 0.2733], ["Lu", 0.8363, 0.8115, 0.6877], ["Ga", 0.5857, 0.3388, 0.7598], ["Lu", 0.9493, 0.7887, 0.191], ["O", 0.3423, 0.7016, 0.2192], ["Lu", 0.2003, 0.6921, 0.0775], ["Lu", 0.2358, 0.2208, 0.1427], ["O", 0.6951, 0.3691, 0.1653], ["Ga", 0.8708, 0.0537, 0.7788], ["O", 0.0919, 0.8508, 0.0583], ["Lu", 0.8879, 0.3681, 0.7884], ["Ga", 0.3918, 0.4414, 0.013], ["Lu", 0.1001, 0.6313, 0.6641], ["Ga", 0.4318, 0.0479, 0.107], ["O", 0.5297, 0.9517, 0.9976], ["Lu", 0.6966, 0.2414, 0.0206], ["Lu", 0.0656, 0.8594, 0.8655], ["O", 0.7916, 0.5322, 0.414], ["O", 0.0577, 0.16, 0.1053], ["O", 0.0192, 0.1274, 0.4269], ["N", 0.7962, 0.1029, 0.1057], ["Lu", 0.7032, 0.8801, 0.9611], ["O", 0.4127, 0.8315, 0.4893], ["O", 0.9778, 0.5384, 0.7847], ["Ga", 0.9258, 0.622, 0.9117], ["O", 0.8953, 0.7966, 0.3708], ["O", 0.3059, 0.5666, 0.9654], ["N", 0.5059, 0.3508, 0.6182], ["O", 0.7114, 0.4469, 0.7372], ["O", 0.3375, 0.7992, 0.9816], ["N", 0.609, 0.7118, 0.9907], ["Lu", 0.7376, 0.7155, 0.3856], ["Lu", 0.472, 0.7898, 0.1123], ["Lu", 0.276, 0.8911, 0.6082], ["O", 0.0998, 0.6891, 0.2369], ["Lu", 0.6676, 0.4944, 0.556], ["N", 0.9833, 0.3741, 0.5819], ["O", 0.4873, 0.9477, 0.2224], ["Ga", 0.2658, 0.3971, 0.3721], ["O", 0.8012, 0.0799, 0.3714], ["O", 0.753, 0.315, 0.4812], ["N", 0.2744, 0.0499, 0.0461], ["Lu", 0.621, 0.5558, 0.8788], ["Lu", 0.5253, 0.7511, 0.6123], ["Lu", 0.3594, 0.2031, 0.6417], ["O", 0.5653, 0.1445, 0.3262], ["Lu", 0.6884, 0.0087, 0.233], ["O", 0.7154, 0.7088, 0.5867], ["Ga", 0.729, 0.9987, 0.4952], ["O", 0.1495, 0.6868, 0.8597], ["O", 0.3592, 0.151, 0.824], ["Ga", 0.9266, 0.1513, 0.0013], ["N", 0.9903, 0.0487, 0.8835], ["O", 0.2861, 0.3362, 0.5223], ["Lu", 0.5902, 0.2397, 0.4827], ["O", 0.8958, 0.3509, 0.2772], ["O", 0.2089, 0.9524, 0.7871], ["N", 0.6128, 0.1921, 0.8349], ["O", 0.0868, 0.6041, 0.481], ["N", 0.4929, 0.1953, 0.0764], ["O", 0.0161, 0.7982, 0.6857], ["Ga", 0.1242, 0.3359, 0.6568], ["N", 0.7393, 0.9541, 0.7847], ["O", 0.0035, 0.9658, 0.2416], ["O", 0.8663, 0.9668, 0.5765], ["Lu", 0.1485, 0.4698, 0.8965], ["O", 0.6524, 0.8926, 0.3998], ["Lu", 0.4701, 0.5775, 0.3091], ["Lu", 0.1979, 0.1696, 0.432], ["Lu", 0.1578, 0.142, 0.833], ["Lu", 0.9881, 0.4653, 0.4174], ["N", 0.8679, 0.3046, 0.9692], ["O", 0.4261, 0.8534, 0.7421], ["Ga", 0.7051, 0.6849, 0.1195], ["Lu", 0.3732, 0.5036, 0.5965], ["O", 0.5807, 0.4103, 0.3729], ["Ga", 0.468, 0.2268, 0.9186], ["O", 0.0729, 0.3135, 0.8232], ["Ga", 0.6391, 0.0721, 0.7307], ["O", 0.1607, 0.8663, 0.4656], ["O", 0.4938, 0.6087, 0.7401], ["O", 0.8768, 0.774, 0.8856], ["Ga", 0.1404, 0.9945, 0.1432], ["Lu", 0.9973, 0.9365, 0.4324], ["O", 0.3413, 0.2784, 0.2942], ["Lu", 0.3696, 0.9591, 0.8869], ["O", 0.1214, 0.348, 0.3342], ["N", 0.6013, 0.069, 0.5731], ["Lu", 0.5145, 0.3046, 0.2258], ["O", 0.0295, 0.556, 0.0255], ["O", 0.4398, 0.4656, 0.1636], ["O", 0.7598, 0.8499, 0.1401], ["O", 0.8401, 0.1926, 0.7102], ["Lu", 0.878, 0.4489, 0.0997], ["O", 0.8344, 0.624, 0.1862], ["O", 0.315, 0.5424, 0.4093], ["O", 0.6008, 0.692, 0.2477], ["Lu", 0.8983, 0.2132, 0.5391], ["Lu", 0.9353, 0.153, 0.253], ["Ga", 0.7446, 0.397, 0.3248], ["O", 0.3443, 0.0694, 0.5157], ["O", 0.5229, 0.5999, 0.5001], ["O", 0.259, 0.3425, 0.0013], ["Lu", 0.4741, 0.9832, 0.4098], ["O", 0.7929, 0.5396, 0.9549], ["N", 0.1718, 0.1778, 0.6485], ["N", 0.5169, 0.3945, 0.9125], ["O", 0.2187, 0.4711, 0.7135], ["Lu", 0.209, 0.7053, 0.3804]]}, "structure_after_r2scan": {"lattice_angstrom": [[11.617, 0.116, -0.024], [0.116, 11.478, -0.102], [-0.024, -0.102, 11.398]], "sites_fractional": [["Lu", 0.3382, 0.6918, 0.8223], ["O", 0.2774, 0.6923, 0.636], ["O", 0.2067, 0.08, 0.2749], ["Lu", 0.8336, 0.8053, 0.6932], ["Ga", 0.5827, 0.338, 0.7586], ["Lu", 0.9517, 0.7894, 0.19], ["O", 0.3442, 0.7061, 0.2206], ["Lu", 0.2059, 0.6979, 0.0772], ["Lu", 0.2252, 0.2256, 0.1449], ["O", 0.6964, 0.371, 0.1635], ["Ga", 0.8711, 0.051, 0.7633], ["O", 0.0939, 0.8554, 0.0574], ["Lu", 0.8849, 0.3719, 0.7936], ["Ga", 0.3901, 0.4411, 0.0137], ["Lu", 0.0992, 0.6308, 0.6624], ["Ga", 0.4314, 0.0523, 0.1105], ["O", 0.5287, 0.9517, 0.9976], ["Lu", 0.698, 0.2376, 0.0203], ["Lu", 0.065, 0.8603, 0.8626], ["O", 0.7925, 0.532, 0.4141], ["O", 0.0533, 0.1536, 0.1026], ["O", 0.0178, 0.1248, 0.4312], ["N", 0.7964, 0.0954, 0.1032], ["Lu", 0.7042, 0.8851, 0.9641], ["O", 0.4188, 0.8316, 0.4908], ["O", 0.9763, 0.5419, 0.7817], ["Ga", 0.9225, 0.6206, 0.9133], ["O", 0.8987, 0.7962, 0.3715], ["O", 0.3055, 0.5672, 0.9653], ["N", 0.5018, 0.3499, 0.6178], ["O", 0.7068, 0.4452, 0.7368], ["O", 0.3393, 0.8001, 0.9828], ["N", 0.6124, 0.7136, 0.9909], ["Lu", 0.7432, 0.7165, 0.3826], ["Lu", 0.4738, 0.7921, 0.1131], ["Lu", 0.2802, 0.892, 0.6075], ["O", 0.103, 0.6916, 0.2339], ["Lu", 0.6671, 0.497, 0.5551], ["N", 0.9842, 0.3774, 0.5804], ["O", 0.4891, 0.9499, 0.2239], ["Ga", 0.2646, 0.3963, 0.3686], ["O", 0.7997, 0.0822, 0.3735], ["O", 0.7514, 0.3192, 0.4822], ["N", 0.2758, 0.0527, 0.0488], ["Lu", 0.6176, 0.5532, 0.8814], ["Lu", 0.5263, 0.7478, 0.615], ["Lu", 0.3608, 0.204, 0.6425], ["O", 0.5635, 0.1464, 0.327], ["Lu", 0.6868, 0.0117, 0.234], ["O", 0.7146, 0.7055, 0.5869], ["Ga", 0.7322, 0.0001, 0.4973], ["O", 0.1507, 0.6867, 0.8595], ["O", 0.3612, 0.1501, 0.825], ["Ga", 0.9242, 0.1441, 0.9961], ["N", 0.9892, 0.0471, 0.8724], ["O", 0.2871, 0.3349, 0.5175], ["Lu", 0.5928, 0.2409, 0.4842], ["O", 0.8953, 0.3468, 0.2775], ["O", 0.2089, 0.9505, 0.7862], ["N", 0.6135, 0.193, 0.8338], ["O", 0.0878, 0.6017, 0.4772], ["N", 0.5012, 0.1921, 0.0757], ["O", 0.0114, 0.7969, 0.6845], ["Ga", 0.1211, 0.3371, 0.6602], ["N", 0.7394, 0.9536, 0.7856], ["O", 0.0058, 0.9634, 0.2461], ["O", 0.8665, 0.9668, 0.5838], ["Lu", 0.149, 0.4733, 0.8975], ["O", 0.6584, 0.8935, 0.4001], ["Lu", 0.4707, 0.5812, 0.3099], ["Lu", 0.1935, 0.1704, 0.4373], ["Lu", 0.1559, 0.1423, 0.8326], ["Lu", 0.9879, 0.4639, 0.4156], ["N", 0.8673, 0.2994, 0.9704], ["O", 0.4255, 0.8511, 0.7432], ["Ga", 0.7066, 0.6864, 0.1203], ["Lu", 0.3711, 0.5015, 0.5942], ["O", 0.5832, 0.4137, 0.372], ["Ga", 0.4709, 0.2253, 0.9191], ["O", 0.0711, 0.3171, 0.8255], ["Ga", 0.6376, 0.07, 0.7312], ["O", 0.1622, 0.8652, 0.4676], ["O", 0.492, 0.6068, 0.743], ["O", 0.8767, 0.7739, 0.89], ["Ga", 0.1431, 0.9959, 0.1441], ["Lu", 0.9986, 0.9341, 0.4383], ["O", 0.3418, 0.2831, 0.2835], ["Lu", 0.3686, 0.9604, 0.8891], ["O", 0.1222, 0.3458, 0.3292], ["N", 0.6012, 0.069, 0.5721], ["Lu", 0.5143, 0.306, 0.2252], ["O", 0.0261, 0.5536, 0.0249], ["O", 0.443, 0.4691, 0.1628], ["O", 0.7606, 0.8482, 0.1448], ["O", 0.8414, 0.1971, 0.7083], ["Lu", 0.8773, 0.4451, 0.0994], ["O", 0.8354, 0.6236, 0.1864], ["O", 0.3148, 0.5407, 0.4059], ["O", 0.6025, 0.6915, 0.249], ["Lu", 0.8971, 0.22, 0.5376], ["Lu", 0.9343, 0.1465, 0.253], ["Ga", 0.7445, 0.3971, 0.3237], ["O", 0.3437, 0.0664, 0.5169], ["O", 0.5173, 0.5967, 0.5031], ["O", 0.257, 0.346, 0.0053], ["Lu", 0.4784, 0.9831, 0.4138], ["O", 0.7949, 0.5317, 0.9479], ["N", 0.1751, 0.181, 0.6489], ["N", 0.5136, 0.3939, 0.9124], ["O", 0.2165, 0.4707, 0.7122], ["Lu", 0.2084, 0.703, 0.3804]]}, "run_times": ["r²SCAN and HSE06 on the channel's crystal in our DFT code (8 atoms): 26 s on 16 vCPUs (Intel Xeon).", "melt, quench and vibrations of the glass with PET-MAD, 6 runs (111 atoms): 1,173 to 3,582 s each on 4 vCPUs (AMD EPYC, Intel Xeon).", "r²SCAN relaxation of the glass in our DFT code, 6 runs (111 atoms): 244 to 624 s each on 16 vCPUs (AMD EPYC, Intel Xeon).", "levels of the glass in our DFT code, once with HSE06 and twice with dielectric-dependent PBE0, 6 runs (111 atoms): 825 to 2,469 s each on 16 vCPUs (Intel Xeon).", "melt and quench of the insulator on the channel with PET-MAD, 10 runs (221 atoms): 645 to 1,424 s each on 16 vCPUs (AMD EPYC, Intel Xeon).", "r²SCAN relaxation of the stack in our DFT code, 10 runs (221 atoms): 198 to 545 s each on 16 vCPUs (AMD EPYC, Intel Xeon)."]}